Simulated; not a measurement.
{"formula": "Ag2WO4", "space_group": "Pnnm", "property": "relaxed structure and ground state", "method": {"name": "RPBE", "program": "dft", "in_general": "The crystal is relaxed with density functional theory in a plane-wave PAW code, using RPBE, a GGA functional, with spin. DFT starts from a learned potential's guess (PET-MAD or PET-OMat) where that lies near the starting structure, and from the starting structure too where the guess goes far. A few collinear magnetic orders are tried wherever a moment survives, and the relaxation keeps the starting symmetry unless such an order lowers it. All this is at 0 K, for perfectly ordered crystals, without zero-point energy, spin–orbit coupling, a Hubbard U or long-range dispersion forces."}, "values": {"volume_Å3_per_atom": 16.14, "density_g_per_cm3": 6.81, "formation_energy_eV_per_atom": -1.168, "band_gap_eV": 1.84, "least_direct_gap_eV": 1.84, "magnetic_order": "none"}, "structure": {"cell": {"a": 6.119, "b": 10.543, "c": 14.008}, "sites": [["Ag", "2a", 0, 0, 0], ["Ag", "2c", 0, 0.5, 0], ["Ag", "4e", 0, 0, 0.2991], ["Ag", "8h", 0.0038, 0.2313, 0.1319], ["W", "4f", 0, 0.5, 0.3702], ["W", "4g", 0.4854, 0.73, 0], ["O", "4g", 0.2901, 0.3801, 0], ["O", "4g", 0.3391, 0.9153, 0], ["O", "8h", 0.1631, 0.6528, 0.4006], ["O", "8h", 0.1815, 0.1745, 0.4006], ["O", "8h", 0.2012, 0.4362, 0.2914]], "relaxed_in": "RPBE", "starting_structure": "a calculated one from the Materials Project", "before_relaxation": {"space_group": "Pnn2", "cell": {"a": 5.95, "b": 11.164, "c": 12.305}, "sites": [["Ag", "2a", 0, 0, 0], ["Ag", "2a", 0, 0, 0.3267], ["Ag", "2a", 0, 0, 0.6621], ["Ag", "2b", 0, 0.5, 0.3111], ["Ag", "4c", 0.0132, 0.2458, 0.1433], ["Ag", "4c", 0.0204, 0.2378, 0.4981], ["W", "2b", 0, 0.5, 0.6748], ["W", "2b", 0, 0.5, 0.964], ["W", "4c", 0.0359, 0.2494, 0.8216], ["O", "4c", 0.1276, 0.8109, 0.9366], ["O", "4c", 0.1354, 0.8114, 0.7086], ["O", "4c", 0.1497, 0.5872, 0.8205], ["O", "4c", 0.1858, 0.5795, 0.5821], ["O", "4c", 0.1921, 0.5751, 0.0567], ["O", "4c", 0.1985, 0.3666, 0.709], ["O", "4c", 0.2005, 0.3657, 0.9319], ["O", "4c", 0.2111, 0.6539, 0.3179]]}}, "notes_on_the_results": {"notes": ["Relaxed Ag₂WO₄: space group Pnnm, 56 atoms in the primitive cell, 16.14 Å³ per atom, 6.81 g/cm³", "The crystal began in space group Pnn2 with 56 atoms in the primitive cell, and ended within 0.03 Å of this higher symmetry.", "Neighbours: Ag1 has 6 O (2 at 2.26 and 4 at 2.96 Å, the nearest two 180° apart) and 4 Ag at 3.06 Å [4 more O at 3.51 Å]. Ag2 has 2 O at 2.18 Å (180° apart) [4 more O at 3.02 Å]. Ag3 has 4 O (2 at 2.32 and 2 at 2.58 Å) [AgO₄ tetrahedron, uneven bonds, angles 100 to 116°]. Ag4 has 4 O (2 at 2.25, 1 at 2.77 and 1 at 2.99 Å, the nearest two 156° apart) and 1 Ag at 3.06 Å [AgO₄, all to one side, with angles of 62 to 165°; 1 more O at 3.19 Å]. W1 has 6 O (2 at 1.79, 2 at 1.94 and 2 at 2.25 Å) [WO₆ octahedron, uneven bonds, angles 72 to 104°]. W2 has 6 O (3 at 1.80 to 1.82 and 3 at 2.15 to 2.16 Å) [WO₆ octahedron, uneven bonds, angles 72 to 103°]. O1 has 1 W at 1.80 Å and 3 Ag (1 at 2.18 and 2 at 2.99 Å). O2 has 3 W (1 at 2.15 and 2 at 2.25 Å) and 1 Ag at 2.26 Å. O3 has 2 W at 1.94 and 2.16 Å and 2 Ag at 2.25 and 2.96 Å. O4 and O5 have 1 W at 1.79 to 1.82 Å and 2 Ag (1 at 2.25 to 2.32 and 1 at 2.58 to 2.77 Å). The shortest W–W distance is 3.38 Å and Ag–W 3.54 Å.", "DFT ends in this structure both from the starting structure and from a learned potential's guess.", "Formation energy: −1.168 eV per atom, from fcc Ag (space group Fm-3m), bcc W (space group Im-3m) and O₂ molecules.", "Magnetism: no moments survive from a start with parallel spins.", "Band gap (RPBE): 1.84 eV, direct, at Γ. The valence bands are as high at a point near k = (0.1, 0.17, 0.08), to within 0.01 eV. Here k is in the reciprocal axes of the conventional cell."]}, "run_times": {"this_calculation": ["The learned potential PET-MAD, first guess at the structure, which DFT may not use (56 atoms): 23 s on 4 vCPUs (Intel Xeon).", "RPBE single point, 2 runs (56 atoms, 12 k-points, spin-polarised): 3.6 to 4.5 min each on 4 vCPUs (Intel Xeon).", "RPBE relaxation, 5 runs (56 atoms): from 12 s (12 k-points, 2 steps) to 55 s (54 k-points, 2 steps) on 16 vCPUs, summing to 2.6 min.", "RPBE single point with band energies, 2 runs (56 atoms, 12 k-points): 24 s (bands at 19 k-points) and 36 s (bands at 40 k-points) on 16 vCPUs (Intel Xeon).", "Together these used 93 vCPU-minutes."]}}